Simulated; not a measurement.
{"formula": "CdCON2H4Cl2", "space_group": "P-1", "property": "electric field gradients and quadrupole couplings", "method": {"name": "r²SCAN+rVV10", "program": "dft", "known_error": "In our tests on 74 crystals, 83 quadrupole couplings of various elements lay typically 10% from the measured ones, and within 25% four times in five, though small ones can be far off."}, "notes": ["The gradients are for atoms at rest. Vzz is the tensor's principal value of largest size. A coupling is the size of eQVzz/h, for the isotope's tabulated quadrupole moment Q (Stone, IAEA, INDC(NDS)-0833, 2021). A site's number counts its element's sites in the structure's order.", "Our tests had no ²H, and no ¹⁴N in a molecule. Where water or a CH₃, NH₃ or NH₄ group turns, a measured coupling is an average, and can be far smaller.", "The remaining notes are on the crystal's structure and ground state.", "The gap in r²SCAN+rVV10 is typically 20 to 30% too narrow, by our tests."], "structure": {"cell": {"a": 3.739, "b": 8.072, "c": 9.648, "alpha": 76.63, "beta": 85.81, "gamma": 83.45}, "sites": [["Cd", "2i", 0.2633, 0.3823, 0.1828], ["C", "2i", 0.3221, 0.9713, 0.3135], ["O", "2i", 0.2145, 0.1228, 0.3245], ["N", "2i", 0.2288, 0.8386, 0.4151], ["N", "2i", 0.4802, 0.0613, 0.8011], ["H", "2i", 0.0828, 0.8579, 0.5041], ["H", "2i", 0.3343, 0.7182, 0.4134], ["H", "2i", 0.3727, 0.182, 0.801], ["H", "2i", 0.3698, 0.964, 0.8697], ["Cl", "2i", 0.19, 0.695, 0.9894], ["Cl", "2i", 0.2933, 0.5015, 0.6816]], "relaxed_in": "r²SCAN+rVV10", "starting_structure": "a measured one from the Crystallography Open Database"}, "values": {"sites": {"Cd": {"Vzz_1e21_V_per_m2": -2.19, "asymmetry": 0.78}, "C": {"Vzz_1e21_V_per_m2": 2.78, "asymmetry": 0.17}, "O": {"Vzz_1e21_V_per_m2": 12.9, "asymmetry": 0.5, "isotope": "17O", "quadrupole_coupling_size_MHz": 8.0, "highest_NQR_line_MHz": 2.3}, "N1": {"Vzz_1e21_V_per_m2": -8.02, "asymmetry": 0.29, "isotope": "14N", "quadrupole_coupling_size_MHz": 3.97, "highest_NQR_line_MHz": 3.26}, "N2": {"Vzz_1e21_V_per_m2": -8.64, "asymmetry": 0.23, "isotope": "14N", "quadrupole_coupling_size_MHz": 4.27, "highest_NQR_line_MHz": 3.45}, "H1": {"Vzz_1e21_V_per_m2": 3.23, "asymmetry": 0.2, "isotope": "2H", "quadrupole_coupling_size_MHz": 0.223, "highest_NQR_line_MHz": 0.179}, "H2": {"Vzz_1e21_V_per_m2": 3.61, "asymmetry": 0.18, "isotope": "2H", "quadrupole_coupling_size_MHz": 0.249, "highest_NQR_line_MHz": 0.198}, "H3": {"Vzz_1e21_V_per_m2": 3.58, "asymmetry": 0.19, "isotope": "2H", "quadrupole_coupling_size_MHz": 0.248, "highest_NQR_line_MHz": 0.197}, "H4": {"Vzz_1e21_V_per_m2": 3.6, "asymmetry": 0.18, "isotope": "2H", "quadrupole_coupling_size_MHz": 0.249, "highest_NQR_line_MHz": 0.198}, "Cl1": {"Vzz_1e21_V_per_m2": -2.12, "asymmetry": 0.61, "Vzz_axis": "at 35° to the line to its nearest atom, an H", "isotope": "35Cl", "quadrupole_coupling_size_MHz": 4.19, "highest_NQR_line_MHz": 2.22}, "Cl2": {"Vzz_1e21_V_per_m2": -7.83, "asymmetry": 0.2, "Vzz_axis": "at 75° to the line to its nearest atom, an H", "isotope": "35Cl", "quadrupole_coupling_size_MHz": 15.5, "highest_NQR_line_MHz": 7.78}}}, "ground_state": {"method": "r²SCAN+rVV10", "program": "dft", "energy_above_hull_meV_per_atom": 11, "magnetic_order": "none"}, "notes_on_the_results": {"notes": ["By Löwdin's projections, Cl1's p orbital along the axis of Vzz holds 1.90 electrons, and the two across it 1.88 each on average; Cl2's p orbital along the axis of Vzz holds 1.96 electrons, and the two across it 1.86 each on average. These counts move charge from anions to cations, so they compare only between sites with like neighbours, and to about 0.03 electron. In our tests an imbalance of under 0.2 electron followed the gradient poorly."]}, "run_times": {"this_property": ["r²SCAN+rVV10 single point with electric field gradients (22 atoms, 144 k-points): 13 s on 16 vCPUs (AMD EPYC).", "r²SCAN+rVV10 single point (22 atoms, 144 k-points): 18 s on 16 vCPUs (AMD EPYC).", "Together these used 8.3 vCPU-minutes."]}}